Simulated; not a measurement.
{"material": "amorphous Si₉₀Li₅Ti₅ oxide", "family": "silicate glasses and oxynitrides", "design": {"base": "Si", "second": "Ti", "second_percent": 5, "third": "Li", "third_percent": 5, "fourth": null, "fourth_percent": 0, "nitrogen": 0}, "nominal_atomic_percent": {"Li": 1.71, "O": 65.81, "Si": 30.77, "Ti": 1.71}, "method": "One cell of this glass, which learned potentials quenched from the melt and DFT then relaxed. One cell's values scatter about the glass's. Springs kept the hot anions from pairing. So fast a quench leaves more disorder than a real glass has, and the composition may really crystallise or unmix. VASP then calculated the cells in r²SCAN+rVV10 at one k-point, without spin. A cell counts as relaxed if no force is over 0.15 eV/Å. A learned potential proposes how the ions follow a strain or a field, and directions in which it slides are pinned. That can leave one cell's modulus a fifth too high. The moduli are Voigt's averages, an upper bound. Neighbours are counted within 1.32 times the cation's usual distance to its three nearest anions, and their means are over the cations. The mean bond length averages each kind of bond's median. The formation energy is from the elements' crystals and molecules, whose runs had their own cutoff and k-meshes, with no correction. The electrons' responses are plain r²SCAN's. The spectrum is of independent electrons on a finer mesh, with the empty bands raised by HSE06's shift. Tauc's line is fitted where α is 30,000 to 100,000 per cm, and no gap is given where it ends well below the cells' lowest transitions. The index is at 633 nm, from ε∞ in a finite field, with that spectrum's dispersion.", "check_against_measurements": {"summary": "Against measurements on dense films and bulk glasses of oxides and oxynitrides, this method's mean error, and its root-mean-square error in a change, were: density 1% low and 5% (45 cases); Young's modulus 18% low and 21% (29 cases); index 1% high and 3% (34 cases); dielectric constant κ 3% low and 37% (76 cases); Tauc gap 13% low and 23% (31 cases, and 1 with no value). Over amorphous materials of all sorts, they were 1% high and 2% for 50 bond lengths, and 1% high and 13% for 53 coordination numbers. No formation energy or thermal conductivity was compared.", "properties": {"density": {"bar": "met", "least_change_taken_as_resolved": "12%"}, "Young's modulus": {"bar": "missed, with an error in a change of 21% (23% among films), against a bar of 11% and 64% for predicting no change", "least_change_taken_as_resolved": "26%"}, "refractive index": {"bar": "missed, with an error in a change of 4.1% among films, against a bar of 3.5% and 19% for predicting no change", "least_change_taken_as_resolved": "7%"}, "dielectric constant κ": {"bar": "missed, with an error in a change of 37% (45% among films), against a bar of 15% and 90% for predicting no change", "least_change_taken_as_resolved": "57%"}, "Tauc gap": {"bar": "missed, with an error in a change of 23%, against a bar of 9% and 39% for predicting no change", "least_change_taken_as_resolved": "26%"}, "mean bond length": {"bar": "missed, with an error in a change of 2.7% among films, against a bar of 2% and 22% for predicting no change", "least_change_taken_as_resolved": "4%"}, "mean coordination number": {"bar": "missed, with an error in a change of 13% (15% among films), against a bar of 10% and 69% for predicting no change", "least_change_taken_as_resolved": "17%"}}}, "atoms_in_the_cell": {"Li": 2, "O": 67, "Si": 31, "Ti": 2}, "density_g_per_cm3": 2.191, "youngs_modulus_gpa": 49.954, "mean_coordination": 3.971, "mean_bond_length_angstrom": 1.651, "formation_energy_ev_per_atom": -2.952, "static_dielectric_constant": 4.231, "refractive_index": 1.476, "tauc_gap_ev": 4.936, "bulk_modulus_gpa": 23.765, "shear_modulus_gpa": 21.725, "electronic_dielectric_constant": 2.151, "hse06_gap_between_levels_at_gamma_ev": 4.454, "failures": [], "structure_from_the_learned_potential": {"cubic_cell_side_angstrom": 11.595, "positions_angstrom": {"Li": [[6.242, 0.341, 9.501], [0.94, 0.167, 6.156]], "O": [[3.53, 5.784, 5.803], [9.398, 4.212, 1.547], [10.168, 2.957, 10.944], [6.168, 5.081, 4.953], [8.876, 10.806, 1.903], [7.485, 2.512, 7.122], [1.047, 7.797, 3.841], [8.325, 8.822, 3.535], [1.298, 10.358, 4.435], [8.985, 0.559, 6.118], [1.647, 4.388, 7.443], [1.559, 1.49, 0.201], [3.661, 10.576, 3.398], [5.754, 7.051, 9.76], [1.18, 11.526, 9.479], [11.466, 1.09, 5.159], [11.013, 8.93, 5.565], [4.598, 4.49, 2.891], [9.249, 1.262, 3.67], [1.461, 7.526, 1.246], [2.233, 5.652, 2.941], [7.116, 5.363, 2.486], [9.548, 3.377, 8.382], [3.049, 2.771, 9.019], [1.043, 8.091, 10.271], [10.715, 9.92, 9.9], [0.352, 2.716, 9.085], [5.609, 9.68, 10.388], [7.448, 7.254, 5.36], [4.571, 1.7, 3.758], [9.4, 8.356, 1.169], [3.789, 11.219, 11.211], [9.079, 9.523, 7.343], [1.77, 0.808, 2.683], [11.387, 10.712, 7.49], [9.66, 2.996, 5.688], [1.374, 10.07, 0.395], [6.876, 0.638, 2.685], [8.927, 1.639, 1.15], [6.151, 6.128, 7.351], [7.059, 9.767, 5.708], [2.695, 0.772, 5.163], [7.102, 3.807, 0.384], [11.155, 8.132, 8.077], [10.153, 7.36, 10.449], [6.771, 3.038, 3.557], [2.384, 3.304, 1.836], [5.066, 9.633, 1.417], [3.391, 8.575, 11.303], [7.837, 8.459, 10.626], [5.705, 8.77, 3.805], [11.401, 2.523, 1.752], [8.324, 5.012, 6.596], [6.706, 4.566, 9.506], [7.09, 11.444, 7.66], [8.236, 6.186, 0.259], [4.709, 3.83, 11.012], [6.44, 1.937, 10.147], [10.826, 9.504, 3.019], [6.484, 0.957, 5.287], [6.742, 8.921, 8.227], [4.171, 2.821, 6.262], [3.478, 8.004, 2.812], [2.082, 4.628, 10.123], [4.273, 5.055, 8.714], [10.23, 0.866, 9.237], [2.625, 3.39, 4.356]], "Si": [[10.395, 2.488, 9.426], [7.493, 1.008, 6.539], [3.602, 4.045, 9.907], [1.799, 8.522, 0.032], [7.116, 8.624, 4.567], [9.34, 9.367, 2.415], [3.544, 2.169, 4.954], [7.527, 9.903, 7.231], [11.244, 11.211, 9.056], [8.487, 0.699, 2.379], [1.361, 2.061, 1.709], [8.907, 7.577, 11.453], [11.161, 8.348, 9.685], [2.995, 4.243, 3.014], [6.498, 8.483, 9.753], [6.302, 3.399, 10.634], [8.785, 3.497, 6.946], [4.463, 9.776, 11.525], [9.972, 1.47, 5.127], [0.25, 9.144, 4.2], [10.007, 2.824, 0.962], [7.054, 5.852, 6.043], [6.18, 1.56, 3.821], [2.07, 7.224, 2.731], [10.644, 9.298, 7.068], [6.119, 4.513, 3.448], [4.476, 9.262, 2.89], [5.801, 5.711, 8.849], [2.356, 11.439, 3.845], [1.607, 3.628, 8.846], [7.969, 4.892, 1.181]], "Ti": [[2.001, 11.526, 11.094], [3.421, 4.517, 6.803]]}}, "structure_relaxed_by_dft": {"cubic_cell_side_angstrom": 11.586, "positions_angstrom": {"Li": [[6.288, 0.332, 9.484], [0.955, 0.173, 6.173]], "O": [[3.531, 5.776, 5.775], [9.394, 4.224, 1.564], [10.172, 2.973, 10.944], [6.165, 5.066, 4.963], [8.881, 10.802, 1.895], [7.465, 2.526, 7.097], [1.055, 7.793, 3.851], [8.315, 8.81, 3.517], [1.275, 10.365, 4.422], [8.994, 0.575, 6.128], [1.671, 4.384, 7.454], [1.546, 1.512, 0.183], [3.649, 10.568, 3.398], [5.717, 7.048, 9.752], [1.173, 11.511, 9.472], [11.475, 1.11, 5.16], [10.984, 8.933, 5.553], [4.601, 4.492, 2.894], [9.243, 1.253, 3.677], [1.446, 7.523, 1.245], [2.234, 5.649, 2.933], [7.111, 5.377, 2.495], [9.522, 3.37, 8.383], [3.043, 2.727, 9.008], [1.044, 8.093, 10.264], [10.692, 9.9, 9.894], [0.336, 2.704, 9.055], [5.61, 9.672, 10.386], [7.426, 7.259, 5.363], [4.568, 1.704, 3.753], [9.381, 8.352, 1.143], [3.784, 11.225, 11.199], [9.059, 9.502, 7.35], [1.773, 0.814, 2.668], [11.358, 10.707, 7.488], [9.649, 3.006, 5.68], [1.372, 10.078, 0.405], [6.873, 0.641, 2.673], [8.928, 1.65, 1.156], [6.133, 6.105, 7.355], [7.069, 9.778, 5.688], [2.692, 0.775, 5.161], [7.095, 3.8, 0.41], [11.149, 8.12, 8.061], [10.151, 7.326, 10.43], [6.774, 3.037, 3.552], [2.402, 3.301, 1.824], [5.065, 9.642, 1.419], [3.386, 8.579, 11.303], [7.835, 8.433, 10.576], [5.691, 8.764, 3.809], [11.397, 2.533, 1.762], [8.324, 5.027, 6.6], [6.709, 4.573, 9.525], [7.094, 11.442, 7.655], [8.218, 6.177, 0.251], [4.717, 3.77, 11.009], [6.504, 1.932, 10.134], [10.818, 9.477, 3.0], [6.485, 0.951, 5.277], [6.71, 8.913, 8.202], [4.169, 2.829, 6.257], [3.473, 8.001, 2.792], [2.089, 4.576, 10.143], [4.274, 5.013, 8.718], [10.206, 0.86, 9.255], [2.621, 3.383, 4.343]], "Si": [[10.374, 2.486, 9.426], [7.491, 1.015, 6.531], [3.606, 3.989, 9.909], [1.792, 8.528, 0.038], [7.111, 8.625, 4.557], [9.332, 9.354, 2.394], [3.542, 2.171, 4.949], [7.512, 9.897, 7.221], [11.223, 11.199, 9.059], [8.486, 0.7, 2.376], [1.364, 2.07, 1.697], [8.897, 7.561, 11.423], [11.151, 8.33, 9.671], [2.998, 4.243, 3.009], [6.479, 8.473, 9.73], [6.323, 3.385, 10.639], [8.774, 3.506, 6.941], [4.459, 9.783, 11.517], [9.975, 1.482, 5.125], [0.242, 9.137, 4.193], [10.004, 2.838, 0.971], [7.045, 5.853, 6.047], [6.179, 1.559, 3.811], [2.063, 7.221, 2.726], [10.623, 9.291, 7.061], [6.122, 4.514, 3.454], [4.47, 9.259, 2.887], [5.787, 5.697, 8.858], [2.345, 11.437, 3.84], [1.606, 3.602, 8.849], [7.962, 4.897, 1.191]], "Ti": [[1.995, 11.529, 11.087], [3.43, 4.523, 6.806]]}}, "run_times": ["melt and quench on the learned potential PET-MAD-S 1.6 (with VASP's single points, to correct its pressure), 6 runs (99 to 102 atoms): 5,130 to 7,231 s each on 4 vCPUs (AMD EPYC).", "r²SCAN+rVV10 relaxation in VASP, 6 runs (99 to 102 atoms): 412 to 1,888 s each on 16 vCPUs (AMD EPYC).", "r²SCAN response to a field in VASP, 4 runs (99 to 102 atoms): 624 to 1,964 s each on 16 vCPUs (AMD EPYC, Intel Xeon).", "r²SCAN response to a field in VASP (again, by damped steps, as the Born charges had missed their sum rule), 3 runs (99 to 102 atoms): 1,707 to 4,726 s each on 16 vCPUs (AMD EPYC).", "r²SCAN+rVV10 force constants in VASP, 4 runs (99 to 102 atoms): 516 to 1,578 s each on 16 vCPUs (AMD EPYC).", "r²SCAN+rVV10 elastic constants in VASP, 6 runs (99 to 102 atoms): 992 to 1,602 s each on 16 vCPUs (AMD EPYC).", "HSE06 levels in VASP, 4 runs (99 to 102 atoms): 181 to 258 s each on 16 vCPUs (AMD EPYC).", "r²SCAN optical spectrum in VASP, 4 runs (99 to 102 atoms): 594 to 1,040 s each on 16 vCPUs (AMD EPYC)."]}